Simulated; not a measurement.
{"formula": "Al5As3Se3", "space_group": "Pmm2", "property": "dielectric response", "method": {"name": "r²SCAN perturbation theory, at 0 K", "program": "dft", "known_error": "In our tests against measurements, in r²SCAN, electronic permittivities of main-group and closed-shell compounds were typically 4% too high (65 crystals), and static ones under 20 were 4% off (85, mostly measured at room temperature)."}, "notes": ["The indices and the reflectance, at normal incidence, hold well below the gap and above the vibrations, and the polarisability is by Clausius and Mossotti's relation. A single permittivity is a mean over directions, and the single index and the reflectance follow from the mean electronic permittivity. The principal indices are listed lowest first, and the birefringence is their spread.", "Tensors have x along a and y in the plane of a and b, and a Born tensor is that of the atom at its site's listed position, with a row for each direction of the field. An element's sites are numbered in the structure's order.", "The listed frequencies are harmonic, at Γ and transverse, with each degenerate set given once. Stability away from Γ wasn't calculated.", "The static permittivity is for a cell that keeps its shape, so it leaves out any part from a piezoelectric strain.", "The remaining notes are on the crystal's structure and ground state.", "The gap in r²SCAN is typically 20 to 30% too narrow, by our tests."], "caution": "Some of these results are doubtful; see the notes after them.", "values": {"static_permittivity": 9.09, "electronic_permittivity": 6.66, "ionic_permittivity": 2.43, "refractive_index": 2.58, "principal_refractive_indices": [2.567, 2.579, 2.595], "birefringence": 0.027, "reflectance_below_the_gap": 0.195, "electronic_polarisability_Å3_per_formula_unit": 41.3, "static_permittivity_tensor": [[9.86, 0, 0], [0, 8.73, 0], [0, 0, 8.68]], "electronic_permittivity_tensor": [[6.73, 0, 0], [0, 6.59, 0], [0, 0, 6.65]], "born_charges_e": [{"site": "Al1", "mean": 2.02, "tensor": [[2.14, 0, 0], [0, 1.81, 0], [0, 0, 2.12]]}, {"site": "Al2", "mean": 2.56, "tensor": [[2.64, 0, 0], [0, 2.98, -0.6], [0, 0.62, 2.07]]}, {"site": "Al3", "mean": 2.19, "tensor": [[2.18, 0, 0], [0, 1.97, 0.06], [0, 0, 2.41]]}, {"site": "As1", "mean": -1.98, "tensor": [[-2.11, 0, 0], [0, -1.68, 0], [0, 0, -2.14]]}, {"site": "As2", "mean": -1.98, "tensor": [[-2.02, 0, 0], [0, -1.88, -0.02], [0, -0.15, -2.04]]}, {"site": "Se1", "mean": -1.84, "tensor": [[-0.95, 0, 0], [0, -3.27, 0], [0, 0, -1.3]]}, {"site": "Se2", "mean": -1.87, "tensor": [[-2.35, 0, 0], [0, -1.49, 0.71], [0, 0.43, -1.79]]}], "infrared_active_frequencies_cm-1": [53, 71, 85, 99, 106, 107, 107, 141, 147, 150, 174, 206, 214, 276, 328, 336, 337, 339, 354, 355, 360, 371, 373, 385, 411, 425], "permittivity_that_each_adds": [0.19, 0.01, 0.03, 0.04, 0.03, 0.0, 0.01, 0.01, 0.0, 0.02, 0.01, 0.0, 0.01, 0.43, 0.0, 0.17, 0.02, 0.0, 0.37, 0.37, 0.39, 0.02, 0.21, 0.0, 0.06, 0.03], "other_optical_frequencies_cm-1": [55, 105, 279, 352], "highest_polar_longitudinal_frequency_cm-1": 430}, "structure": {"cell": {"a": 3.951, "b": 11.841, "c": 5.663}, "sites": [["Al", "1a", 0, 0, 0], ["Al", "2g", 0, 0.3418, 0.01], ["Al", "2h", 0.5, 0.1692, 0.5038], ["As", "1c", 0.5, 0, 0.255], ["As", "2g", 0, 0.1722, 0.7573], ["Se", "1b", 0, 0.5, 0.768], ["Se", "2h", 0.5, 0.3404, 0.2706]], "relaxed_in": "r²SCAN", "starting_structure": "a calculated one, made by putting other elements into a structure from the Materials Project or the Crystallography Open Database and relaxing it with the learned potential PET-OMat"}, "ground_state": {"method": "r²SCAN", "program": "dft", "energy_above_hull_meV_per_atom": 6, "magnetic_order": "none"}, "notes_on_the_results": {"notes": ["The k-mesh may be coarse for the vibrations. It wasn't refined further, since a small error in their forces would change the static permittivity by under 4%.", "Of the 2.43 that the ions add to the mean permittivity, 0.43 comes from the vibration at 276 cm⁻¹ (kinetic energy 73% Al and 27% Se), 0.39 from that at 360 cm⁻¹ (74% Al and 26% As) and 0.37 from that at 355 cm⁻¹ (74% Al and 26% As). The lowest vibration that adds 0.1 or more is at 53 cm⁻¹ (82% Se and 13% As), and adds 0.19. The polar vibrations' mean frequency, weighted by what each adds and taken over inverse squares, is 156 cm⁻¹.", "The lowest optical vibration's kinetic energy is 82% Se and 13% As, and the highest one's 88% Al and 11% Se."]}, "run_times": {"this_property": ["r²SCAN DFPT Γ-point phonons, permittivity and Born charges with their ground state (11 atoms, 60 k-points, further k-points of its own for the field's response): 66 s on 16 vCPUs (AMD EPYC)."]}}